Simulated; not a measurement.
{"formula": "CdZnTe2", "space_group": "Cm", "property": "point defect", "of": {"defect": "Te vacancy", "site": ["Te", "2a", 0.3097, 0, 0.3185]}, "method": {"name": "HSE06 supercell at one k-point, with the atoms held where r²SCAN+rVV10 left them after a search in PBEsol, and corrected for its size", "program": "VASP 6.6.1, with our DFT code for the band gap and the permittivities, and pydefect 0.10.1 for the correction", "known_error": "Seven anion vacancies' levels were 0.5 eV from measured ones on average."}, "notes": ["Only the nearest neighbours are listed, so longer bonds may be left out.", "The remaining notes are on the crystal's structure and ground state.", "The gap in r²SCAN+rVV10 is typically 20 to 30% too narrow, by our tests.", "With spin–orbit coupling a gap in r²SCAN+rVV10 is usually too narrow, so it needn't be nearer the real one than the gap without."], "caution": "Some of these results are doubtful; see the notes after them.", "structure": {"cell": {"a": 16.469, "b": 4.433, "c": 7.714, "beta": 117.39}, "sites": [["Cd", "2a", 0, 0, 0], ["Cd", "2a", 0.2414, 0, 0.9093], ["Zn", "2a", 0.4921, 0, 0.4873], ["Zn", "2a", 0.7496, 0, 0.4172], ["Te", "2a", 0.0501, 0, 0.6985], ["Te", "2a", 0.3097, 0, 0.3185], ["Te", "2a", 0.5676, 0, 0.248], ["Te", "2a", 0.8088, 0, 0.7966]], "relaxed_in": "r²SCAN+rVV10", "starting_structure": "a calculated one from the Alexandria database"}, "values": {"host_band_gap_eV": 1.84, "stable_charges": [2, 0], "further_charges_may_be_stable": true, "transition_levels": [{"charges": "+2/0", "above_valence_band_eV": 0.92, "below_conduction_band_eV": 0.92}]}, "ground_state": {"method": "r²SCAN+rVV10", "program": "our DFT code", "energy_above_hull_meV_per_atom": 19, "magnetic_order": "none"}, "notes_on_the_results": {"notes": ["Charges from +2 to 0 were calculated, in a supercell of 48 atoms whose images lie 10.6 Å apart. There, at one mean-value k-point, away from Γ, VASP relaxed ten defect structures with PBEsol, and then, with r²SCAN+rVV10, the best at each charge that the defect held. A relaxation stops, often at its first step in the second functional, once it is predicted to gain under 4 meV more in the first or 8 meV in the second, and that gain is counted. One that runs out of steps may have up to 50 meV left. The size correction (after Kumagai and Oba) uses a static permittivity of 10.0 to 10.6 by axis. Of three sites it is on the one that is lowest at a charge of +2, by 0.04 and 0.07 eV in PBEsol. Its other charges were started only there, and on another site its levels may differ. Of the four sites that Te has, only three were calculated.", "VASP then ran HSE06 on four of the defect's structures and on the perfect cell, with the atoms held. Those are the states that were stable in r²SCAN or might become so, and the hybrid hasn't tested any other charge. The valence-band top is the perfect cell's highest level, moved by r²SCAN's step from its k-point to the true top, and the gap of 1.8 eV is HSE06's by our DFT code. These values leave out spin–orbit coupling, which narrows the ground state's gap by 0.25 eV.", "As the Fermi level rises through the gap, the defect's charge seems to go from +2 to 0. (+2/0) lies 0.92 eV above the valence-band top and 0.92 eV below the conduction-band bottom. It takes more than one electron at once (negative U), and there the charge +1 lies 0.43 eV higher. No negative state was found to be stable in the gap.", "Counting from the valence-band top, the study from r²SCAN+rVV10's energies, in the same gap, has (+2/0) at 0.72 eV.", "At a charge of +2, its 3 nearest Zn (at first 2.67 Å away) move about 0.7 Å outwards, and its nearest Cd (at first 2.82 Å away) moves about 0.75 Å outwards. At a charge of 0, one Cd atom nearby moves 1.3 Å towards the site, and then has 1 Zn at 2.63 Å and 2 Te at 3.00 to 3.06 Å.", "No run was made at a negative charge, since the search stops where PBEsol shows no level of the defect's own for more electrons, so such a state isn't ruled out.", "The study in r²SCAN has these doubts, which the hybrid hasn't tested. A separate search, for the crystal's doping limits, found this defect lower, with a formation energy at the valence-band top of 2.88 eV at a charge of −1, 4.37 eV at −2 and 6.97 eV at −3, though perhaps on another site. So a stable charge or a level may be missing or wrong here.", "The remaining notes are on the crystal's structure and ground state.", "Another structure of this formula, one from the Materials Project in space group I-42d, lies 15 meV per atom below the crystal."]}, "run_times": {"this_property": ["Our DFT code, r²SCAN single point, 2 runs (8 atoms): 11 s (45 k-points) and 26 s (160 k-points) on 4 vCPUs (AMD EPYC).", "Our DFT code, r²SCAN single point with band energies, 2 runs (8 atoms, 45 k-points): 12 s (bands at 5 k-points) and 32 s (bands at 92 k-points) on 4 vCPUs (AMD EPYC).", "Our DFT code, HSE06 single point (8 atoms, 72 k-points): 2.5 min on 16 vCPUs (AMD EPYC).", "Our DFT code, r²SCAN single point with band energies (8 atoms, 80 k-points, bands at 4 k-points): 19 s on 4 vCPUs (AMD EPYC).", "Our DFT code, r²SCAN DFPT Γ-point phonons, permittivity and Born charges with their ground state (8 atoms, 96 k-points, 450-point k-mesh for the density and further k-points of its own for the field's response): 2.1 min on 16 vCPUs (AMD EPYC).", "pydefect, finite-size charge corrections, 19 runs: 2 to 4 s each on 4 vCPUs (AMD EPYC), summing to 55 s.", "Its runs, timed or not, include those on the perfect crystal, and the semilocal search for the defect's structures."]}}